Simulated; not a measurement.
{"title": "C₃H₈(g) → CH(CH₃)₂* + H*, at an adatom and the nearest rest atom (bare Al and bare Al) on AlN(0001)-2×2 with Al adatoms", "sort": "dissociative adsorption", "process": "epitaxy on AlN from the vapour, or its doping, pretreatment or contamination", "equation": "C₃H₈(g) → CH(CH₃)₂* + H*", "surface": "AlN(0001)-2×2 with Al adatoms: the face that ends in Al, with one adatom over a second-layer atom (the T4 site) and one rest atom in each 2×2 unit. It is clean. The site is an adatom and the nearest rest atom (Al and Al), which are bare. In the equation, * marks a group on the surface.", "molecules": ["propane"], "series": [{"series": "dissociative adsorption, as the reaction changes (crystal: AlN; face: (0001)-2×2 with metal adatoms; cover of the other sites: none; at an adatom and the nearest rest atom (bare Al and bare Al))", "what_changes": "the reaction", "here": "C₃H₈(g) → CH(CH₃)₂* + H*"}, {"series": "dissociative adsorption, as the crystal changes (reaction: C₃H₈(g) → CH(CH₃)₂* + H*; face: (0001)-2×2 with metal adatoms; cover of the other sites: none; site: an adatom and the nearest rest atom)", "what_changes": "the crystal", "here": "AlN, at an adatom and the nearest rest atom (bare Al and bare Al)"}, {"series": "dissociative adsorption, as the face changes (reaction: C₃H₈(g) → CH(CH₃)₂* + H*; crystal: AlN; cover of the other sites: none)", "what_changes": "the face", "here": "(0001)-2×2 with metal adatoms, at an adatom and the nearest rest atom (bare Al and bare Al)"}], "method": {"slab": "The slab has 8 atomic layers, and was built at the bulk's r²SCAN+rVV10 lattice constants. Its lowest two layers are held, as is the underside's ending of H on three dangling bonds in four and BF₃ on the fourth. The top's reconstruction and cover were chosen, and weren't tested against others. For this record DFT relaxed all but the 45 held atoms of the slab's 120 (Al₅₁B₃N₄₈H₉F₉), in a periodic cell of 10.75 by 10.75 Å at 120° (1.00 nm²) that is 30 Å high.", "dft": "Plane-wave PAW DFT in our DFT code, with a cutoff of 570 eV (around which the plane waves fade out), a 2×2 mesh of k-points shifted from Γ by 0.5 and 0.5 of a step, Gaussian smearing of 0.02 eV and a dipole correction. Each gas is one molecule in a box, at the same cutoff. Structures were converged on r²SCAN+rVV10's own forces, to 0.03 eV/Å unless a doubt says otherwise, by our optimiser, in which a learned potential only chooses the next point. Each energy is then a single point with a search for lower electronic states, magnetic ones included. The values in HSE06-D3(BJ), rev-vdW-DF2, RPBE and ωB97M-V are such single points on r²SCAN+rVV10's structures, and not those methods' own minima or saddles. RPBE has no dispersion term, so can put a state that dispersion binds, as it does a large adsorbed molecule, far too high.", "search": "Paths were searched with the potential PET-MAD (PET-MAD-S 1.6, learned from r²SCAN without spin), with D3(BJ) added. From 2 choices of reacting atoms it relaxed 105 poses with the bonds half made, tried to climb from 11 of them to saddles, and drove the bonds from 10 other starts, and found 16 paths, repeats included. The choices were of these sorts: CH(CH₃)₂ goes to the Al adatom and H to the Al rest atom; CH(CH₃)₂ goes to the Al rest atom and H to the Al adatom. 2 of the lowest paths were then tried in DFT. The record gives one that runs downhill from the gas if there is one, and otherwise the lowest, preferring those without side reactions. Each saddle has a negative curvature in DFT, and was followed down on both sides. A lower path, or another reaction altogether, may exist. Any barrier between the gas and the path's start wasn't searched for in DFT.", "zero_point_terms": "They are harmonic, from the vibrations of 19 atoms at and around the reacting bonds, with all the others held. Each is for r²SCAN+rVV10's own states, and needn't suit a method whose value is between others.", "warnings": "The optimiser's points go through the program's interface for dynamics, which can warn of a trajectory's energy whenever the search jumps to an unrelated structure. A real change of electronic state at a given structure shows against its single point, and is then listed as a doubt."}, "known_errors": ["This sort of step missed our check against measurements. Against 3 measured activation energies of hydrides' and HCl's sticking on Si(001) and Ge(001), with zero-point terms added and the lowest of our mechanisms for each, r²SCAN+rVV10 was off by 0.33 eV on average (98% of their mean size), and too low in each. On the same structures the error was 0.26 eV (77%) in HSE06-D3(BJ), 0.21 eV (62%) in rev-vdW-DF2, 0.19 eV (57%) in RPBE. An apparent activation energy of sticking is only a rough measure of the saddle's energy from the gas.", "In 94 random steps of this kind, a second search with two to four times the tries found a path more than 0.1 eV lower, or one with no barrier, in 6, where barriers averaged 1.0 eV. Six slower ones hadn't ended, and neither search can find a mechanism that wasn't among its routes.", "On our structures, mostly of non-metals, VASP's single points repeated 133 of r²SCAN+rVV10's barriers to 0.008 eV on average (1% of their mean size), and 159 reaction energies to 0.012 eV (1%). A finer k-mesh moved such values by under 0.01 eV on average (under 1%), and by 0.17 eV at most.", "Energies are electronic ones, extrapolated to no smearing, with no zero-point, thermal or entropy terms and no spin–orbit coupling. They hold for this slab and coverage, and the slab's size wasn't varied for this case."], "doubts": ["Some of these results are doubtful; see the notes after them."], "reacting_bonds": {"site_and_mechanism": "CH(CH₃)₂ goes to the Al rest atom and H to the Al adatom", "bonds_to_form": ["C121–Al3", "H130–Al119"], "bonds_to_break": ["C121–H130"]}, "outcome": "One saddle was found on the path.", "values": [{"quantity": "barrier", "definition": "The energy of the saddle less that of the adsorbed complex. The path itself starts 0.04 eV above the latter, and no barrier between those two was calculated.", "eV": {"r²SCAN+rVV10": 1.04, "HSE06-D3(BJ)": 0.98, "rev-vdW-DF2": 1.01, "RPBE": 1.63, "ωB97M-V": 1.22}, "agreement": "The slab's 4 methods with dispersion span 0.24 eV, or 23% of r²SCAN+rVV10's value.", "zero_point_term_to_add_eV": {"r²SCAN+rVV10": -0.2}}, {"quantity": "saddle's energy from the gas", "definition": "The energy of the saddle less that of the reactants apart. It's negative where the saddle lies below the gas's level.", "eV": {"r²SCAN+rVV10": 0.74, "HSE06-D3(BJ)": 0.62, "rev-vdW-DF2": 0.76, "RPBE": 1.7, "ωB97M-V": 0.89}, "agreement": "The slab's 4 methods with dispersion agree on the sign, and span 0.27 eV, or 36% of r²SCAN+rVV10's value. RPBE, without dispersion, has the same sign as r²SCAN+rVV10.", "zero_point_term_to_add_eV": {"r²SCAN+rVV10": -0.19}}, {"quantity": "reverse barrier", "definition": "The energy of the saddle less that of the path's end.", "eV": {"r²SCAN+rVV10": 1.25, "HSE06-D3(BJ)": 1.31, "rev-vdW-DF2": 1.24, "RPBE": 1.19, "ωB97M-V": 1.7}, "agreement": "The slab's 4 methods with dispersion span 0.46 eV, or 37% of r²SCAN+rVV10's value.", "zero_point_term_to_add_eV": {"r²SCAN+rVV10": -0.1}}, {"quantity": "largest rise", "definition": "Each method's own largest rise from one state to a later one, between the reactants and the products, among the states that it calculated. In r²SCAN+rVV10 it's from the adsorbed complex to the saddle.", "eV": {"r²SCAN+rVV10": 1.04, "HSE06-D3(BJ)": 0.98, "rev-vdW-DF2": 1.01, "RPBE": 1.7, "ωB97M-V": 1.22}, "agreement": "The slab's 4 methods with dispersion span 0.24 eV, or 23% of r²SCAN+rVV10's value.", "zero_point_term_to_add_eV": {"r²SCAN+rVV10": -0.2}}, {"quantity": "adsorption energy", "definition": "The energy of the adsorbed complex less that of the reactants apart. It's negative where the gas binds, before it reacts. Only places near the reacting sites were searched.", "eV": {"r²SCAN+rVV10": -0.3, "HSE06-D3(BJ)": -0.36, "rev-vdW-DF2": -0.25, "RPBE": 0.07, "ωB97M-V": -0.33}, "agreement": "The slab's 4 methods with dispersion agree on the sign, and span 0.11 eV, or 37% of r²SCAN+rVV10's value. RPBE, without dispersion, has the opposite sign to r²SCAN+rVV10.", "zero_point_term_to_add_eV": {"r²SCAN+rVV10": 0.01}}, {"quantity": "reaction energy", "definition": "The energy of the path's end less that of the reactants apart. It's negative where the step releases energy. The product is the minimum in which this path ends, and may not be the lowest.", "eV": {"r²SCAN+rVV10": -0.51, "HSE06-D3(BJ)": -0.69, "rev-vdW-DF2": -0.49, "RPBE": 0.51, "ωB97M-V": -0.81}, "agreement": "The slab's 4 methods with dispersion agree on the sign, and span 0.32 eV, or 63% of r²SCAN+rVV10's value. RPBE, without dispersion, has the opposite sign to r²SCAN+rVV10.", "zero_point_term_to_add_eV": {"r²SCAN+rVV10": -0.09}}, {"quantity": "reaction energy to the lowest product found", "definition": "The same equation's energy, to the lowest product of a separate search over sites and conformers, which a learned potential proposed and DFT relaxed. No path to that product was calculated. This case's series take this value. Its route or site, before it relaxed: CH(CH₃)₂ goes to the Al adatom and H to the Al rest atom. In it Al3 is bonded to H130, N17, N13 and N15; Al119 is bonded to H130, C121, Al1 and Al6; C121 is bonded to H131, C122, C126 and Al119; H130 is bonded to Al3 and Al119.", "eV": {"r²SCAN+rVV10": -0.78, "HSE06-D3(BJ)": -0.86, "rev-vdW-DF2": -0.75, "RPBE": -0.28}, "agreement": "The slab's 3 methods with dispersion agree on the sign, and span 0.11 eV, or 14% of r²SCAN+rVV10's value. RPBE, without dispersion, has the same sign as r²SCAN+rVV10."}], "rate_constants": {"about": "log₁₀ of rates in s⁻¹ over one saddle at one site, by harmonic transition-state theory. Each takes its method's energies, and r²SCAN+rVV10's quantum vibrations of the atoms that the zero-point terms cover, with those under 50 cm⁻¹ raised to that. The spread is that of the methods with dispersion. It isn't the whole error, since tunnelling, other paths, anharmonic motion and the other atoms' entropy are left out. None is given where a barrier is too low for the theory, or from a molecule that the method binds by under 3kT. They haven't been checked against measurements, and aren't rates of growth or etching.", "tables": [{"of": "From the gas over the saddle. It's for a free site and an ideal gas at 1 Torr, and holds while adsorbed molecules mostly desorb again. None is given where they would mostly fill the site.", "rates": [{"celsius": 1100, "log10_per_second": {"r²SCAN+rVV10": -0.4, "HSE06-D3(BJ)": 0.0, "rev-vdW-DF2": -0.5, "RPBE": -3.9, "ωB97M-V": -0.9}, "spread_in_decades": 0.9}, {"celsius": 1350, "log10_per_second": {"r²SCAN+rVV10": 0.1, "HSE06-D3(BJ)": 0.5, "rev-vdW-DF2": 0.1, "RPBE": -2.9, "ωB97M-V": -0.4}, "spread_in_decades": 0.9}, {"celsius": 1600, "log10_per_second": {"r²SCAN+rVV10": 0.5, "HSE06-D3(BJ)": 0.8, "rev-vdW-DF2": 0.4, "RPBE": -2.1, "ωB97M-V": 0.1}, "spread_in_decades": 0.7}]}, {"of": "Backwards from the path's end over the saddle.", "rates": [{"celsius": 1100, "log10_per_second": {"r²SCAN+rVV10": 9.4, "HSE06-D3(BJ)": 9.2, "rev-vdW-DF2": 9.4, "RPBE": 9.6, "ωB97M-V": 7.7}, "spread_in_decades": 1.7}, {"celsius": 1350, "log10_per_second": {"r²SCAN+rVV10": 10.1, "HSE06-D3(BJ)": 9.9, "rev-vdW-DF2": 10.1, "RPBE": 10.3, "ωB97M-V": 8.7}, "spread_in_decades": 1.4}, {"celsius": 1600, "log10_per_second": {"r²SCAN+rVV10": 10.6, "HSE06-D3(BJ)": 10.4, "rev-vdW-DF2": 10.6, "RPBE": 10.8, "ωB97M-V": 9.4}, "spread_in_decades": 1.2}]}]}, "states": {"about": "All of these are r²SCAN+rVV10's, unless a key names another method. An atom's number is its place in the cell, and a bonded neighbour is any atom within about 1.3 times the sum of the covalent radii, which at a saddle can be a mere contact. Energies count from the surface before the step, with any arriving gas far away. An imaginary wavenumber is from DFT's curvature along a direction that the optimiser's model gave, so its size is a lower limit. Bader's charges are left out where their basins were doubtful, and on a slab with covalent bonds between like atoms, where their signs can mislead. Löwdin's are on another scale, and are too positive by the electrons that their orbitals miss, as their mean shows. A slab's gap and edges are those of the whole thin slab at its k-points, surface states and underside included, so they aren't the material's own. Those points omit Γ, so they can overstate even the slab's gap, and serve only to compare states. Where a molecule has no bound empty level, its LUMO is a state of its box. The dipole is the whole cell's, and is positive where its positive end is on top.", "in_order": [{"state": "the surface before the step", "is": "a minimum", "bonded_neighbours_Å": {"Al3": "N17 1.86, N13 1.86, N15 1.86", "Al119": "Al4 2.53, Al6 2.53, Al1 2.53"}, "loewdin_charges_e": {"Al3": 1.2, "Al119": -0.07, "mean of all atoms": 0.03}, "gap_eV": {"r²SCAN+rVV10": 1.52, "HSE06-D3(BJ)": 1.89}, "band_edges_from_the_vacuum_eV": {"r²SCAN+rVV10": {"highest_filled": -4.49, "lowest_empty": -2.97}, "HSE06-D3(BJ)": {"highest_filled": -4.64, "lowest_empty": -2.75}}, "dipole_e_Å": 0.71}, {"state": "the arriving gas", "is": "a molecule of C₃H₈", "lengths_Å": {"C121–H130": 1.09}, "bonded_neighbours_Å": {"C121": "H130 1.09, H131 1.09, C126 1.52, C122 1.52", "H130": "C121 1.09"}, "bader_charges_e": {"C121": 0.09, "H130": -0.03}, "loewdin_charges_e": {"C121": -0.24, "H130": 0.18, "mean of all atoms": 0.03}, "homo_lumo_gap_eV": {"r²SCAN+rVV10": 7.92, "HSE06-D3(BJ)": 8.3}}, {"state": "the adsorbed complex", "is": "a minimum off the path, the lowest that was found with the gas whole, which may lie at another site", "energy_eV": -0.3, "lengths_Å": {"C121–H130": 1.1, "H129–Al120": 2.18, "C126–Al120": 2.84}, "bonded_neighbours_Å": {"Al120": "Al7 2.53, Al5 2.54, Al9 2.54", "C121": "H131 1.09, H130 1.10, C122 1.52, C126 1.52", "C126": "H127 1.09, H128 1.09, H129 1.11, C121 1.52", "H129": "C126 1.11", "H130": "C121 1.10"}, "loewdin_charges_e": {"Al120": -0.12, "C121": -0.24, "C126": -0.42, "H129": 0.16, "H130": 0.18, "mean of all atoms": 0.03}, "gap_eV": {"r²SCAN+rVV10": 1.56, "HSE06-D3(BJ)": 1.94}, "dipole_e_Å": 0.94}, {"state": "the path's start", "is": "a minimum", "energy_eV": -0.26, "lengths_Å": {"C121–Al3": 3.9, "H130–Al119": 3.31, "C121–H130": 1.1}}, {"state": "the saddle", "is": "a saddle", "energy_eV": 0.74, "lengths_Å": {"C121–Al3": 2.21, "H130–Al119": 2.0, "C121–H130": 1.56}, "angles_deg": {"H130–C121–Al3": 65, "C121–H130–Al119": 138}, "imaginary_wavenumber_per_cm": 1084, "bonded_neighbours_Å": {"Al3": "N17 1.92, N13 1.92, N15 1.94, C121 2.21", "Al119": "H130 2.00, Al4 2.51, Al6 2.56, Al1 2.56", "C121": "H131 1.11, C122 1.52, C126 1.52, Al3 2.21", "H130": "Al119 2.00"}, "loewdin_charges_e": {"Al3": 1.06, "Al119": -0.06, "C121": -0.33, "H130": 0.08, "mean of all atoms": 0.03}, "gap_eV": {"r²SCAN+rVV10": 1.34, "HSE06-D3(BJ)": 1.74}, "dipole_e_Å": 0.89}, {"state": "the path's end", "is": "a minimum", "energy_eV": -0.51, "lengths_Å": {"C121–Al3": 2.07, "H130–Al119": 1.74, "C121–H130": 3.35}, "bonded_neighbours_Å": {"Al3": "N17 1.96, N15 1.97, N13 1.98, C121 2.07", "Al119": "H130 1.74, Al4 2.51, Al6 2.53, Al1 2.82", "C121": "H131 1.10, C126 1.53, C122 1.54, Al3 2.07", "H130": "Al1 1.70, Al119 1.74"}, "loewdin_charges_e": {"Al3": 1.0, "Al119": 0.18, "C121": -0.4, "H130": -0.15, "mean of all atoms": 0.03}, "gap_eV": {"r²SCAN+rVV10": 1.22, "HSE06-D3(BJ)": 1.62}, "dipole_e_Å": 0.78, "other_bonds_since_the_reactants": "Al1–H130 formed"}]}, "structures": {"about": "Positions in Å of the reacting groups and the atoms that hold them, with the vacuum along +z. The slab is periodic in its plane, so two bonded atoms may be printed a cell apart. The minima and saddles are r²SCAN+rVV10's.", "the path's start": "Al1 3.60 0.03 16.17; Al3 0.89 1.55 15.94; Al4 6.25 1.55 16.16; Al6 3.60 3.07 16.17; N13 1.80 -0.01 15.50; N15 -0.91 1.55 15.50; N17 1.80 3.11 15.50; Al119 4.50 1.55 17.98; C121 1.00 1.57 19.83; C122 1.45 0.29 20.53; H123 1.02 -0.59 20.05; H124 2.53 0.19 20.49; H125 1.15 0.29 21.58; C126 1.64 2.81 20.44; H127 1.38 3.72 19.89; H128 1.33 2.94 21.48; H129 2.73 2.74 20.43; H130 1.29 1.52 18.77; H131 -0.09 1.66 19.85", "the saddle": "Al1 3.61 0.02 16.11; Al3 0.95 1.55 16.26; Al4 6.25 1.55 16.08; Al6 3.61 3.09 16.11; N13 1.80 -0.02 15.55; N15 -0.86 1.55 15.57; N17 1.80 3.12 15.55; Al119 4.55 1.55 17.93; C121 1.26 1.58 18.45; C122 1.60 0.36 19.30; H123 1.40 -0.59 18.81; H124 2.67 0.36 19.55; H125 1.05 0.38 20.25; C126 1.67 2.81 19.25; H127 1.63 3.74 18.68; H128 1.03 2.93 20.13; H129 2.70 2.70 19.61; H130 2.58 1.54 17.61; H131 0.16 1.60 18.33", "the path's end": "Al1 3.60 0.02 16.01; Al3 0.90 1.57 16.39; Al4 6.32 1.53 16.08; Al6 3.55 3.10 16.10; N13 1.79 0.00 15.57; N15 -0.89 1.55 15.57; N17 1.77 3.11 15.54; Al119 4.66 1.77 17.95; C121 0.92 1.46 18.45; C122 1.72 0.32 19.12; H123 1.87 -0.57 18.51; H124 2.71 0.68 19.43; H125 1.22 0.00 20.04; C126 1.16 2.66 19.37; H127 0.40 3.44 19.27; H128 1.15 2.35 20.42; H129 2.12 3.15 19.19; H130 3.93 0.21 17.66; H131 -0.14 1.20 18.58"}, "notes_on_the_results": {"doubts": ["In the lowest product the surface's own Al4–Al119 parted too. The equation doesn't show that, and its energy includes it."]}, "run_times": ["relaxations with the learned potential PET-MAD and D3(BJ) (120 atoms): 37 s on 8 vCPUs (AMD EPYC).", "search for the step's paths with the learned potential PET-MAD and D3(BJ) (131 atoms): 3,662 s on 16 vCPUs (AMD EPYC).", "r²SCAN+rVV10 relaxation in our DFT code, with the learned potential PET-MAD choosing the steps, 7 runs (120 to 131 atoms): 105 to 380 s each on 16 vCPUs (AMD EPYC, Intel Xeon).", "r²SCAN+rVV10 single point in our DFT code, with a search for lower electronic states, 10 runs (120 to 131 atoms): 220 to 731 s each on 16 vCPUs (AMD EPYC, Intel Xeon, Intel Xeon 6975P-C).", "r²SCAN+rVV10 relaxation of a molecule in our DFT code, with the learned potential PET-MAD choosing the steps (11 atoms): 33 s on 8 vCPUs (Intel Xeon).", "r²SCAN+rVV10 single point of a molecule in our DFT code, with a search for lower electronic states (11 atoms): 35 s on 8 vCPUs (Intel Xeon).", "r²SCAN+rVV10 search for saddles and their ends in our DFT code, with the learned potential PET-MAD choosing the steps (131 atoms): 1,025 s on 16 vCPUs (AMD EPYC).", "rev-vdW-DF2 single point of a molecule in our DFT code, with a search for lower electronic states (11 atoms): 31 s on 8 vCPUs (AMD EPYC 9755).", "RPBE single point of a molecule in our DFT code, with a search for lower electronic states (11 atoms): 17 s on 8 vCPUs (AMD EPYC 9755).", "HSE06-D3(BJ) single point of a molecule in our DFT code, with a search for lower electronic states (11 atoms): 38 s on 8 vCPUs (AMD EPYC 9755).", "ωB97M-V single point of a molecule in our DFT code, with a search for lower electronic states (11 atoms): 75 s on 8 vCPUs (Intel Xeon).", "rev-vdW-DF2 single point in our DFT code, with a search for lower electronic states, 2 runs (120 to 131 atoms): 135 to 478 s each on 16 vCPUs (Intel Xeon).", "RPBE single point in our DFT code, with a search for lower electronic states, 2 runs (120 to 131 atoms): 64 to 206 s each on 16 vCPUs (AMD EPYC, Intel Xeon).", "HSE06-D3(BJ) single point in our DFT code, with a search for lower electronic states, 2 runs (120 to 131 atoms): 19 to 21 s each on one H100.", "ωB97M-V single point in our DFT code, with a search for lower electronic states (120 atoms): 53 s on one H100.", "rev-vdW-DF2 single points on 3 structures in our DFT code, with a search for lower electronic states (131 atoms): 225 s on 16 vCPUs (AMD EPYC).", "RPBE single points on 3 structures in our DFT code, with a search for lower electronic states (131 atoms): 375 s on 16 vCPUs (AMD EPYC).", "HSE06-D3(BJ) single points on 3 structures in our DFT code, with a search for lower electronic states (131 atoms): 2,658 s on 16 vCPUs (Intel Xeon).", "ωB97M-V single points on 3 structures in our DFT code, with a search for lower electronic states (131 atoms): 188 s on one H100.", "r²SCAN+rVV10 force constants by finite differences in our DFT code, 4 runs (120 to 131 atoms): 1,160 to 2,276 s each on 16 vCPUs (AMD EPYC, Intel Xeon).", "r²SCAN+rVV10 force constants by finite differences in our DFT code (11 atoms): 508 s on 8 vCPUs (AMD EPYC 9755).", "search for the lowest product with the learned potential PET-MAD and D3(BJ) (131 atoms): 472 s on 16 vCPUs (AMD EPYC)."]}